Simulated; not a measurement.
{"formula": "Bi2Te3", "space_group": "R-3m", "property": "a dopant's or impurity's charge states, levels and formation energy", "of": {"defect": "Cu on Bi's site"}, "series": ["Guests on Bi's site in Bi2Te3 (R-3m)", "Cu on Bi's site in different crystals"], "results": {"r²SCAN+rVV10": {"method": {"name": "r²SCAN+rVV10 supercell at one k-point, searched from several starting structures in PBEsol, corrected for its size, and set against HSE06's band edges, with the energies of the states that are stable or nearly so from a larger supercell of 95 atoms at four k-points", "program": "VASP 6.6.1 for the supercells and the alignment of the band edges, and our DFT code for the host's permittivities, gap in HSE06 and competing phases, with our own scripts for the search, the relaxations and the size correction", "known_error": "As it's run here, against 45 measured levels of 3d metals on a site (19 in Si or Ge), this method was 0.21 eV off on average, or 17% of the gap (101% at worst), and mostly too high, where guessing mid-gap is 24% off. Any that it didn't find in the gap (8) count as at its edge. That missed our pass mark, since it often mistook the change from one guest to another. As it's run here, 30 levels of 3d metals were 0.19 eV from measured ones on average, or 22% of their mean depth, and mostly too high. Any that it didn't find in the gap (1) count as at its edge. For impurities of all sorts it missed our pass mark in Ge, since it lacked over a fifth of the levels and it often mistook the change from one guest to another: 29 levels were 24% of the gap off on average, and mostly too high. The tests of the method as it's run here weren't blind: the calculation, and our rules for which values count, were refined after results on those cases had been seen, though nothing was fitted to them. With earlier builds and no larger supercell, a blind test passed our mark on 28 levels of Ti to Cu, nearly all in tetrahedral semiconductors, whose depths were 0.18 eV from measured ones on average (21% of the mean depth), though both in gaps of over 3.5 eV were 0.8 eV too high. Formation energies were checked only for 8 interstitial 3d metals in Si, and were 0.43 eV (16%) from measured ones on average, and mostly too low.", "formation_energies": "They are VASP's, all raised by 0.03 eV, which is our DFT code's difference from it on single points at a charge of −2, each with its own elements. That is because VASP's PAW files here are lighter."}, "values": {"host_band_gap_in_HSE06_eV": 0.84, "stable_charges": [0, -1, -2], "further_charges_may_be_stable": true, "transition_levels": [{"charges": "0/-1", "rests_on": "a hydrogen-like model with r²SCAN's band mass", "above_valence_band_eV": 0.0, "below_conduction_band_eV": 0.84, "kind": "shallow acceptor"}, {"charges": "-1/-2", "rests_on": "a hydrogen-like model with r²SCAN's band mass", "above_valence_band_eV": 0.0, "below_conduction_band_eV": 0.84, "kind": "shallow acceptor"}], "formation_energy_with_fermi_level_at_valence_band_top_eV": {"0": 1.41, "-1": 1.41, "-2": 1.41}, "formation_energy_with_fermi_level_in_mid_gap_eV": 0.57, "growth_for_these_energies": {"favours_the_defect": "most", "chemical_potentials_from_elements_at_0_K_eV": {"Cu": -0.14, "Bi": -0.67}, "in_equilibrium_with": ["elemental Te", "solid Cu₅Te₄ from our own calculations"]}}, "bader_charges": {"method": "Bader's partition of r²SCAN+rVV10's density in our DFT code, on VASP's structures and spins, in units of e. They are usually much smaller than formal charges.", "by_the_cell's_charge": {"−2": {"guest": 0.21, "atom_that_it_replaces": 0.75, "nearest_neighbours": [{"element": "Te", "count": 3, "mean_charge": -0.44, "in_the_perfect_crystal": -0.42}]}}}, "second_code": {"method": "Our DFT code repeated the stable states in r²SCAN+rVV10 as single points on VASP's structures and spins, with its own PAW files and its own energies of the elements. It then searched each for a lower electronic state, with the spin free and the atoms held. The structures, the band edges, any change in a larger supercell and any hydrogen-like estimate are taken from the first calculation, so those aren't checked.", "formation_energy_from_the_elements_in_mid_gap": {"VASP_eV": 1.07, "dft_eV": 1.1, "difference_as_percent": 2.5}, "search_by_charge": {"−2": "It found no state more than 0.05 eV lower."}}}, "HSE06": {"method": {"name": "HSE06 supercell at one k-point, with the atoms relaxed from where r²SCAN+rVV10 left them after a search in PBEsol, and corrected for its size, with r²SCAN+rVV10's changes of energy in a larger supercell of 95 atoms at four k-points", "program": "Our DFT code, after the semilocal runs in VASP 6.6.1, with our own scripts for the search, the relaxations and the size correction", "known_error": "As it's run here, against 45 measured levels of 3d metals on a site (19 in Si or Ge), this method was 0.18 eV off on average, or 16% of the gap (101% at worst), where guessing mid-gap is 24% off. Any that it didn't find in the gap (7) count as at its edge. That missed our pass mark, since it often mistook the change from one guest to another. As it's run here, 30 levels of 3d metals were 0.18 eV from measured ones on average, or 21% of their mean depth. Any that it didn't find in the gap (5) count as at its edge. For impurities of all sorts it missed our pass mark in Ge, since it lacked over a fifth of the levels and it often mistook the change from one guest to another: 30 levels were 24% of the gap off on average, and mostly too high. The tests of the method as it's run here weren't blind: the calculation, and our rules for which values count, were refined after results on those cases had been seen, though nothing was fitted to them."}, "values": {"host_band_gap_eV": 0.86, "stable_charges": [0, -1, -2], "further_charges_may_be_stable": true, "transition_levels": [{"charges": "0/-1", "rests_on": "a hydrogen-like model with r²SCAN's band mass", "above_valence_band_eV": 0.0, "below_conduction_band_eV": 0.86, "kind": "shallow acceptor"}, {"charges": "-1/-2", "rests_on": "a hydrogen-like model with r²SCAN's band mass", "above_valence_band_eV": 0.0, "below_conduction_band_eV": 0.86, "kind": "shallow acceptor"}]}}, "DD-RSH-CAM": {"method": {"name": "DD-RSH-CAM supercell at one k-point, with the atoms relaxed from where r²SCAN+rVV10 left them after a search in PBEsol, and corrected for its size, with r²SCAN+rVV10's changes of energy in a larger supercell of 95 atoms at four k-points", "program": "Our DFT code, after the semilocal runs in VASP 6.6.1, with our own scripts for the search, the relaxations and the size correction", "known_error": "As it's run here, against 42 measured levels of 3d metals on a site (19 in Si or Ge), this method was 0.23 eV off on average, or 19% of the gap (89% at worst), where guessing mid-gap is 24% off. Any that it didn't find in the gap (7) count as at its edge. That missed our pass mark, since it often mistook the change from one guest to another. It gave no value for 3 more. As it's run here, 27 levels of 3d metals were 0.44 eV from measured ones on average, or 51% of their mean depth. We count that as a miss. Any that it didn't find in the gap (7) count as at its edge. It gave no value for 3 more, which may be the harder ones. For impurities of all sorts it missed our pass mark in Ge, since it lacked over a fifth of the levels and it often mistook the change from one guest to another: 30 levels were 23% of the gap off on average, and mostly too high. The tests of the method as it's run here weren't blind: the calculation, and our rules for which values count, were refined after results on those cases had been seen, though nothing was fitted to them."}, "values": {"host_band_gap_eV": 0.7, "stable_charges": [0, -1, -2], "further_charges_may_be_stable": true, "transition_levels": [{"charges": "0/-1", "rests_on": "a hydrogen-like model with r²SCAN's band mass", "above_valence_band_eV": 0.0, "below_conduction_band_eV": 0.7, "kind": "shallow acceptor"}, {"charges": "-1/-2", "rests_on": "a hydrogen-like model with r²SCAN's band mass", "above_valence_band_eV": 0.0, "below_conduction_band_eV": 0.7, "kind": "shallow acceptor"}]}}}, "formation_energy_from_the_elements_in_mid_gap": {"about": "The guest comes from its element at 0 K, and any atom that it replaces returns to its own, so no compound limits their chemical potentials. The Fermi level is in the middle of HSE06's gap, and each method has its own lowest charge there. The elements have r²SCAN's structures and magnetic orders in each method, but for weak moments and moves worth under 0.05 eV, and any change that r²SCAN found in a larger supercell is added in each. Unless it's noted otherwise, the r²SCAN and rev-vdW-DF2 values are VASP's, shifted by our DFT code's difference from it on single points in r²SCAN. The HSE06 value comes from the same code and supercells as its levels, with no dispersion forces. The rev-vdW-DF2 value comes from single points in VASP on r²SCAN's structures and spins, at each charge within 0.5 eV of the lowest in r²SCAN. HSE06's and rev-vdW-DF2's formation energies haven't been checked against measurements.", "r²SCAN+rVV10": {"program": "VASP, shifted towards our DFT code", "charge": -2, "energy_eV": 1.1}, "HSE06": {"program": "our DFT code", "charge": -2, "energy_eV": 0.67, "by_charge_with_fermi_level_at_valence_band_top_eV": {"−2": 1.53}}, "rev-vdW-DF2": {"program": "VASP, shifted towards our DFT code", "charge": -2, "energy_eV": 1.15}, "agreement": {"on_the_sign": "they agree", "spread_eV": 0.48, "spread_as_percent_of_the_mean_size": 49}}, "explaining_quantities": {"about": "These are for the first supercell, and the charges that came out stable, except those whose energy is only an estimate. Each functional relaxes from the last one's structure, and stops once it's predicted to gain under 8 meV more (16 in r²SCAN, after its first step), so distances may be a few hundredths of an Å off its own minimum, or still the last one's. One k-point can split bonds that should be equal, by as much as 6% for a soft centre in a narrow gap, and so a splitting of that size doesn't show a real distortion. A guest's move off its site may be false too. Orbitals are Kohn–Sham ones at the supercell's one k-point, which misses the band edges, and count from that functional's own valence-band top with no correction for the cell's charge, so they aren't transition levels. The nearest atoms needn't all be bonded.", "host_band_edges_on_r²SCAN+rVV10's_structure_with_the_mean_potentials_aligned": {"r²SCAN+rVV10": {"valence_band_top_eV": 0.0, "conduction_band_bottom_eV": 0.66}, "HSE06": {"valence_band_top_eV": -0.18, "conduction_band_bottom_eV": 0.66}}, "host_static_permittivity_in_r²SCAN_principal_values": [23.5, 102.9, 102.9], "r²SCAN+rVV10": {"moments_and_shares": "within VASP's atomic spheres", "nearest_atoms_of_the_replaced_atom_Å": {"Te": [3.05, 3.08, 3.11, 3.25, 3.27, 3.28]}, "by_charge": {"-2": {"no_atom_moved_in_this_functional": true, "nearest_atoms_Å": {"Te": [2.52, 2.52, 2.53, 4.1, 4.11, 4.22]}, "guest_off_its_site_Å": 1.28, "largest_move_of_a_host_atom_Å": 0.15, "the_cell's_moment_μB": 0, "highest_filled_orbital": {"eV": -0.22, "percent_on_the_guest": 14}, "lowest_empty_orbital": {"eV": 1.18, "percent_on_the_guest": 0}}}}, "HSE06": {"moments_and_shares": "Hirshfeld's and Voronoi's, in our DFT code", "nearest_atoms_of_the_replaced_atom_Å": {"Te": [3.05, 3.07, 3.09, 3.25, 3.27, 3.27]}, "by_charge": {"-2": {"nearest_atoms_Å": {"Te": [2.54, 2.55, 2.55, 4.11, 4.15, 4.21]}, "guest_off_its_site_Å": 1.26, "largest_move_of_a_host_atom_Å": 0.15, "the_cell's_moment_μB": 0, "highest_filled_orbital": {"eV": -0.26, "percent_on_the_guest": 3}, "lowest_empty_orbital": {"eV": 1.47, "percent_on_the_guest": 1}}}}, "DD-RSH-CAM": {"moments_and_shares": "Hirshfeld's and Voronoi's, in our DFT code", "nearest_atoms_of_the_replaced_atom_Å": {"Te": [3.05, 3.08, 3.11, 3.25, 3.27, 3.28]}, "by_charge": {"-2": {"nearest_atoms_Å": {"Te": [2.6, 2.6, 2.61, 4.08, 4.16, 4.17]}, "guest_off_its_site_Å": 1.22, "largest_move_of_a_host_atom_Å": 0.15, "the_cell's_moment_μB": 0, "highest_filled_orbital": {"eV": -0.29, "percent_on_the_guest": 2}, "lowest_empty_orbital": {"eV": 1.29, "percent_on_the_guest": 1}}}}}, "structure": {"host": {"relaxed_in": "r²SCAN+rVV10", "relaxed_by": "our DFT code", "cell": {"a": 4.395, "c": 31.38}, "sites": [["Bi", "6c", 0, 0, 0.3984], ["Te", "3a", 0, 0, 0], ["Te", "6c", 0, 0, 0.2137]], "starting_structure": "a measured one from the Crystallography Open Database"}, "defect_in_r²SCAN+rVV10": {"supercell_vectors_Å": [[-10.987, 3.806, 0.0], [-2.197, 6.344, -10.46], [-2.197, -8.881, -10.46]], "the_16_nearest_atoms_from_the_guest_by_charge_Å": {"-2": [["Te", 2.14, -1.25, 0.46], ["Te", -0.02, 2.48, 0.48], ["Te", -2.17, -1.24, 0.41], ["Te", 0.04, -2.42, 3.31], ["Te", -0.02, -2.4, -3.34], ["Te", -2.18, 1.39, 3.34], ["Te", 2.21, 1.41, 3.32], ["Te", 2.21, 1.37, -3.35], ["Te", -2.18, 1.35, -3.38], ["Bi", -2.16, -3.7, -1.3], ["Bi", 2.18, -3.7, -1.28], ["Bi", -4.32, 0.04, -1.3], ["Bi", 4.33, 0.03, -1.27], ["Bi", 2.14, 3.77, -1.26], ["Bi", -2.17, 3.79, -1.25], ["Bi", 0.01, 0.11, 5.05]]}}}, "notes": {"on all the methods": ["Charges from 0 to −4 were calculated, in a supercell of 50 atoms whose images lie 11.6 Å apart. There, at one mean-value k-point, away from Γ, VASP relaxed 69 defect structures with PBEsol, and then, with r²SCAN+rVV10, the best at each charge that the defect held. A relaxation stops, often at its first step in the second functional, once it is predicted to gain under 4 meV more in the first or 8 meV in the second (16 after its first step), and that gain is counted. One that runs out of steps may have up to 50 meV left. The size correction (after Kumagai and Oba) uses a static permittivity of 23 to 103 by axis. Of the structures in PBEsol, 28 began from random distortions, at charges of 0, −1 and −2. Where PBEsol left other forms near the best there, the lowest few were relaxed in r²SCAN+rVV10 too. Last, six in PBEsol began from the best structure of a nearby charge. That stage found no clearly lower state that is counted.", "Only the nearest neighbours are listed, so longer bonds may be left out.", "Every value leaves out spin–orbit coupling, which in r²SCAN+rVV10 narrows the host's gap by 0.60 eV (88%).", "The host was relaxed with its symmetry kept. On a coarser k-mesh that both codes took, VASP's gap with the supercell's PAW files differs from our DFT code's in HSE06 by −0.060 eV (−7.1%), and in DD-RSH-CAM by −0.023 eV (−3.4%). The conduction-band bottom is set by our DFT code's gap, so depths below it from VASP's cells would change by as much against VASP's own.", "DD-RSH-CAM's share of exact exchange comes from the electronic permittivity in r²SCAN, and wasn't made self-consistent. Fitted to the screening in the random-phase approximation on r²SCAN's bands, its inverse range is 1.16 Å⁻¹.", "Spin–orbit coupling closes the host's gap in r²SCAN, or nearly does, and may invert its bands, so that gap's change may understate how far the edges move.", "The search can still miss a lower structure. In 91 settled defects of a random sample, twelve further random starting structures at each charge that they held lowered the least energy at some Fermi level by over 0.1 eV in 11, in r²SCAN's first supercell. The median of those falls was 0.4 eV (17% of the gap), and the largest 1.9 eV. Counting unstable charges too, 27 of 424 states fell by over 0.1 eV. This record's values include no such further random structures.", "To scale any error here, 0.1 eV is 12% of this crystal's gap in HSE06. The tests and other runs of ours that the methods' notes cite mostly used earlier builds of the programs."], "on r²SCAN+rVV10": ["Aligned by the mean electrostatic potential, HSE06's valence-band top lies 0.18 eV below r²SCAN+rVV10's, and its conduction-band bottom level with r²SCAN+rVV10's, whose gap is 0.66 eV with the supercell's settings. Unless it is said below, a deep level stays put while those edges move, so its depth changes by that edge's shift.", "With r²SCAN+rVV10, VASP also relaxed the states that are stable or nearly so in a larger supercell, of 95 atoms whose images lie 15.2 Å apart, and corrected them likewise. That changed their energies by −0.22 eV at 0, −0.18 eV at −1 and −0.12 eV at −2. In that cell they and the perfect crystal were last relaxed with four k-points in place of one, which by itself changed their energies by up to 0.23 eV. The results include those changes, while the structures are the first cell's. Any other charge takes the change of the nearest one that was repeated. Counting from the valence-band top, the first cell alone gave (0/−1) shallow, under 0.01 eV from the valence-band top by a hydrogen-like model; (−1/−2) shallow, under 0.01 eV from the valence-band top by a hydrogen-like model. A still larger cell might move the formation energy by up to as much again, either way.", "The level (0/−1) is shallow: no deeper state of its hole was found by a search that began in PBEsol, and a hydrogen-like model with a calculated band mass of 0.22 free-electron masses binds it by under 0.01 eV. The level (−1/−2) is shallow: no deeper state of its hole was found by a search that began in PBEsol, and a hydrogen-like model with a calculated band mass of 0.22 free-electron masses binds it by under 0.01 eV.", "At a charge of −2, it has 3 Te at 2.53 Å, where Bi had 6 Te at 3.06 to 3.26 Å (of which 3 Te are now 4.11 to 4.25 Å away), and lies 1.3 Å off the site.", "At a charge of 0 it or the atoms near it can rearrange, but the best such structure that was found misses being stable by 0.07 eV where it comes nearest: it has 5 Te at 2.63 to 2.94 Å, where Bi had 6 Te at 3.06 to 3.26 Å (of which 1 Te is now 3.51 Å away), and lies 0.3 Å off the site.", "Where Cu has a partly filled d or f shell, its levels are less sure, since r²SCAN misplaces such a shell. No run was made at a positive charge, since the search stops where PBEsol shows no level of the defect's own for more holes, so such a state isn't ruled out.", "With the Fermi level less than 0.14 eV below the conduction-band bottom its energy is below zero, so it would form until it had pushed the Fermi level back.", "The chemical potentials rest on energies at 0 K in r²SCAN+rVV10, by our DFT code, of the elements, the host and any competing phases, each relaxed within its symmetry and searched for lower magnetic states in small cells. Those phases were picked from lists of known and predicted crystals by earlier calculations and learned potentials' estimates, so one may have been missed. Unmeasured cells that seem to be only the host with a little of the guest weren't counted.", "The potentials depend on a compound of which our lists have no measured structure. If it isn't really so stable, the defect would usually cost less."], "on HSE06": ["Our DFT code then relaxed the perfect cell and six of the defect's structures in HSE06, on the same lattice but without dispersion forces. The perfect cell's atoms moved by up to 0.03 Å, which gained 0.03 eV, and the defect's structures were given the same moves beforehand. The valence-band top and the gap of 0.86 eV are HSE06's by our DFT code for the crystal's own cell, whose atoms were relaxed likewise, but on a k-mesh and with its symmetry kept. That widened the gap by 0.02 eV.", "At each structure's end our DFT code searched for a lower electronic state, with the net spin free. The atoms were held in that search, so it can miss a state that is lower only once they have moved. For the states that count it found none more than 0.03 eV lower.", "With r²SCAN+rVV10, VASP also relaxed the states that are stable or nearly so in a larger supercell, of 95 atoms whose images lie 15.2 Å apart, and corrected them likewise. That changed their energies by −0.22 eV at 0, −0.18 eV at −1 and −0.12 eV at −2. In that cell they and the perfect crystal were last relaxed with four k-points in place of one, which by itself changed their energies by up to 0.23 eV. HSE06 wasn't run in that cell, and its energies at those charges are given the same changes. Any other charge takes the change of the nearest one that was repeated.", "As the Fermi level rises through the gap, the defect's charge goes from 0 to −1, then −2. (0/−1) is shallow: no deeper state of its hole was found, and a hydrogen-like model with a calculated band mass of 0.22 free-electron masses binds it by under 0.01 eV. (−1/−2) is shallow: no deeper state of its hole was found, and a hydrogen-like model with a calculated band mass of 0.22 free-electron masses binds it by under 0.01 eV. No positive state was found to be stable in the gap.", "Counting from the valence-band top, the study from r²SCAN+rVV10's energies, in HSE06's gap of 0.84 eV on r²SCAN's structure, has (0/−1) shallow, under 0.01 eV from the valence-band top by a hydrogen-like model; (−1/−2) shallow, under 0.01 eV from the valence-band top by a hydrogen-like model.", "At a charge of −2, it has 3 Te at 2.55 Å, where Bi had 6 Te at 3.05 to 3.25 Å (of which 3 Te are now 4.11 to 4.22 Å away), and lies 1.3 Å off the site.", "At a charge of 0 it can rearrange, but the best such structure that was found misses being stable by 0.29 eV where it comes nearest: it has 5 Te at 2.63 to 2.95 Å, where Bi had 6 Te at 3.05 to 3.25 Å (of which 1 Te is now 3.51 Å away), and lies 0.3 Å off the site.", "The defect's own relaxation in HSE06 gained 0.02 eV at 0, 0.02 eV at −1, 0.03 eV at −2 and 0.04 eV at −4.", "Where Cu has a partly filled d or f shell, its levels are less sure, since its starting structures and spins come from semilocal functionals, and a hybrid too can misplace such a shell. No run was made at a positive charge, since the search stops where PBEsol shows no level of the defect's own for more holes, so such a state isn't ruled out.", "These further numbers aren't settled. Another state at a charge of −1 isn't counted, since some of the charge is in a band. If it is counted, then by HSE06's own states, at 0, −1, −2 and −4, (−1/−2) lies 0.08 eV inside the valence band. The energy of so spread a hole depends on the cell. At its one k-point, the perfect crystal's highest filled level lies 0.29 eV below the valence-band top, and the hole gains up to 0.07 eV by exchange with itself.", "A shallow level's depth isn't the hybrid's own, since the model takes the mass and permittivity that the study in r²SCAN used."], "on DD-RSH-CAM": ["Our DFT code then relaxed the perfect cell and six of the defect's structures in DD-RSH-CAM, on the same lattice but without dispersion forces. The perfect cell's atoms hardly moved. The valence-band top and the gap of 0.70 eV are DD-RSH-CAM's by our DFT code for the crystal's own cell, whose atoms were relaxed likewise, but on a k-mesh and with its symmetry kept. That hardly changed the gap. DD-RSH-CAM's share of exact exchange falls from 100% at short range to 4% at long range, which is the inverse of the crystal's electronic permittivity, and is half way between at 0.4 Å.", "At each structure's end our DFT code searched for a lower electronic state, with the net spin free. The atoms were held in that search, so it can miss a state that is lower only once they have moved. At a charge of 0 it found a state 0.16 eV lower, with a net moment of 2.0 μB, which isn't counted, since a carrier is in a band or a wide orbital there, which gains too much by exchange with itself in so small a cell.", "With r²SCAN+rVV10, VASP also relaxed the states that are stable or nearly so in a larger supercell, of 95 atoms whose images lie 15.2 Å apart, and corrected them likewise. That changed their energies by −0.22 eV at 0, −0.18 eV at −1 and −0.12 eV at −2. In that cell they and the perfect crystal were last relaxed with four k-points in place of one, which by itself changed their energies by up to 0.23 eV. DD-RSH-CAM wasn't run in that cell, and its energies at those charges are given the same changes. Any other charge takes the change of the nearest one that was repeated.", "As the Fermi level rises through the gap, the defect's charge goes from 0 to −1, then −2. (0/−1) is shallow: no deeper state of its hole was found, and a hydrogen-like model with a calculated band mass of 0.22 free-electron masses binds it by under 0.01 eV. (−1/−2) is shallow: no deeper state of its hole was found, and a hydrogen-like model with a calculated band mass of 0.22 free-electron masses binds it by under 0.01 eV. No positive state was found to be stable in the gap.", "Counting from the valence-band top, the study from r²SCAN+rVV10's energies, in HSE06's gap of 0.8 eV, has (0/−1) shallow, under 0.01 eV from the valence-band top by a hydrogen-like model; (−1/−2) shallow, under 0.01 eV from the valence-band top by a hydrogen-like model.", "At a charge of −2, it has 3 Te at 2.60 Å, where Bi had 6 Te at 3.06 to 3.26 Å (of which 3 Te are now 4.08 to 4.19 Å away), and lies 1.2 Å off the site.", "At a charge of 0 it can rearrange, but the best such structure that was found misses being stable by 0.64 eV where it comes nearest: it has 5 Te at 2.65 to 2.98 Å, where Bi had 6 Te at 3.06 to 3.26 Å (of which 1 Te is now 3.51 Å away), and lies 0.3 Å off the site.", "The defect's own relaxation in DD-RSH-CAM gained 0.03 eV at 0, 0.08 eV at −1, 0.07 eV at −2 and 0.05 eV at −4.", "Where Cu has a partly filled d or f shell, its levels are less sure, since its starting structures and spins come from semilocal functionals, and a hybrid too can misplace such a shell. No run was made at a positive charge, since the search stops where PBEsol shows no level of the defect's own for more holes, so such a state isn't ruled out.", "These further numbers aren't settled. Another state at a charge of 0 isn't counted, since some of the charge is in a band. If it is counted, then by DD-RSH-CAM's own states, at 0, −1, −2 and −4, (0/−1) lies 0.23 eV inside the valence band. The energy of so spread a hole depends on the cell. At its one k-point, the perfect crystal's highest filled level lies 0.32 eV below the valence-band top, and the hole gains up to 0.07 eV by exchange with itself.", "A shallow level's depth isn't the hybrid's own, since the model takes the mass and permittivity that the study in r²SCAN used."]}, "run_times": ["HSE06 single point, with a search for lower states, in our DFT code (50 atoms): 1,042 s on 8 vCPUs (Intel Xeon).", "HSE06 relaxation, with a search for lower states, in our DFT code, 7 runs (50 atoms): 714 to 1,735 s each on 8 vCPUs (AMD EPYC, Intel Xeon).", "HSE06 band edges of the host in our DFT code, 2 runs (5 atoms): 12 to 23 s each on 16 vCPUs (AMD EPYC, Intel Xeon).", "HSE06 relaxation of the host's own cell in our DFT code (5 atoms): 56 s on 8 vCPUs (Intel Xeon).", "DD-RSH-CAM single point, with a search for lower states, in our DFT code (50 atoms): 751 s on 8 vCPUs (Intel Xeon).", "DD-RSH-CAM relaxation, with a search for lower states, in our DFT code, 7 runs (50 atoms): 378 to 13,553 s each on 8 vCPUs (Intel Xeon).", "DD-RSH-CAM band edges of the host in our DFT code (5 atoms): 26 s on 16 vCPUs (Intel Xeon).", "DD-RSH-CAM relaxation of the host's own cell in our DFT code (5 atoms): 15 s on 8 vCPUs (AMD EPYC).", "HSE06 single point of a reference in our DFT code, 2 runs (1 to 2 atoms): 14 to 48 s each on 8 vCPUs (AMD EPYC, Intel Xeon).", "r²SCAN+rVV10 single point, with a search for lower states, in our DFT code, 2 runs (50 atoms): 95 to 129 s each on 8 vCPUs (AMD EPYC, Intel Xeon).", "r²SCAN+rVV10 single point of a reference in our DFT code, 2 runs (1 to 2 atoms): 3 to 14 s each on 8 vCPUs (AMD EPYC, Intel Xeon)."]}